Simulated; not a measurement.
{"formula": "Ti4Co5Al", "space_group": "P4/mmm", "property": "plasma frequency and Fermi velocity", "method": {"name": "r²SCAN", "program": "The DFT code and BoltzTraP2 26.3.1", "known_error": "In our tests on 28 metals, its plasma frequencies missed the measured ones by 13% in the median and were mostly too high, most of all in the magnets Fe and FeSn, at 1.7 and 2.6 times the measured."}, "notes": ["BoltzTraP2 interpolated the bands from 162 irreducible k-points. The sums over the Fermi surface are at 300 K, without spin–orbit coupling. The plasma frequency is Drude's, unscreened. All electrons are taken to have one mean free path λ, which isn't calculated. Correlations that make electrons heavier are left out.", "These are the figures of the magnetic order that is given, and can change much with that order.", "The remaining notes are on the crystal's structure and ground state.", "r²SCAN puts the magnetic metals Cr, Fe and Co too low in energy beside many of their compounds, so one that has been made can seem unstable, most of all where that element is among its competing phases.", "r²SCAN can give a metal moments that are too large, or that the real one lacks, and can choose the wrong order."], "values": {"plasma_frequency_eV": 3.79, "rms_fermi_velocity_1e5_m_per_s": 3.9, "resistivity_times_mean_free_path_1e-16_ohm_m2": 14.1, "lowest_plasma_frequency_eV": 3.19, "highest_plasma_frequency_eV": 4.06, "resistivity_times_mean_free_path_along_best_axis_1e-16_ohm_m2": 12.2, "resistivity_times_mean_free_path_along_worst_axis_1e-16_ohm_m2": 20.6, "spin_polarisation_of_current_percent": 66}, "structure": {"cell": {"a": 2.963, "c": 14.775}, "sites": [["Ti", "2g", 0, 0, 0.1022], ["Ti", "2g", 0, 0, 0.3066], ["Co", "1c", 0.5, 0.5, 0], ["Co", "2h", 0.5, 0.5, 0.2033], ["Co", "2h", 0.5, 0.5, 0.4019], ["Al", "1b", 0, 0, 0.5]], "relaxed_in": "r²SCAN", "starting_structure": "a calculated one from the Alexandria database"}, "ground_state": {"method": "r²SCAN", "program": "dft", "energy_above_hull_meV_per_atom": 43, "magnetic_order": "ferromagnetic"}, "notes_on_the_results": {"notes": ["The plasma frequency is 4.06 eV in the ab plane and 3.19 along c, with a root mean square of 3.79.", "The resistivity times λ is 12.2 × 10⁻¹⁶ Ω m² in the ab plane and 20.6 along c, with a harmonic mean of 14.1.", "The mean plasma frequency is 3.45 eV for the majority spin and 1.56 eV for the minority spin, which add in squares. In these sums the two spins have 0.41 and 0.06 states per eV and atom, with root-mean-square velocities of 3.82 and 4.33 × 10⁵ m/s. With one relaxation time, the current's spin polarisation is 66%, in favour of the majority spin."]}, "run_times": {"this_property": ["r²SCAN single point with band energies, 3 runs (10 atoms, 676 k-points, spin-polarised): from 18 s (bands at 77 k-points) to 27 s (bands at 320 k-points) on 16 vCPUs (AMD EPYC), summing to 68 s.", "BoltzTraP2, band interpolation and Boltzmann transport, 2 runs (10 atoms, 14 bands): 6 s (77 irreducible k-points) and 6 s (162 irreducible k-points) on 4 vCPUs (Intel Xeon).", "Together these used 19 vCPU-minutes."]}}